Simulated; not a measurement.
{"material": "Hg₀.₄₃₇₅Mg₀.₅₆₂₅S₀.₄₃₇₅Te₀.₅₆₂₅/GaSb on GaSb(110)", "family": "junctions between semiconductors of different families", "design": {"substrate": "GaSb", "face": "110", "first": "Hg0.4375Mg0.5625S0.4375Te0.5625", "second": "GaSb"}, "junction": "Hg₀.₄₃₇₅Mg₀.₅₆₂₅S₀.₄₃₇₅Te₀.₅₆₂₅/GaSb on GaSb(110)", "substrate": "GaSb", "face": "110", "method": "VASP. Each layer is strained to the substrate's lattice and relaxed in r²SCAN+rVV10. Its band edges are HSE06's, plus the shift that spin–orbit coupling gives the valence edge in r²SCAN. A superlattice of the two, relaxed in r²SCAN, lines them up. An alloy's conduction edge is the centre of its lowest unfolded valley. Its valence edge comes from the centre of its cell's three top levels, split again by the standard three-band formula, with its parents' calculated splitting under this strain and the cell's own strength of spin–orbit coupling.", "check_against_measurements": {"summary": "Against 14 measured junctions between families, the barrier for holes missed by 0.38 eV on average and by up to 0.75. Ten have germanium or its tin alloy as one side, six of them from one laboratory, and all ten steps came out too large in size. Only two join a III–V to a II–VI, and both came out about 0.2 eV too small. The other two, with silicon and copper chloride, came out 0.6 eV too small, and silicon-rich layers were left out of these rules after that was seen. Ten were measured on (001), where the offset depends on the interface's make-up, and all were calculated on (110). Barriers for electrons missed by 0.34 on average, their changes were no better than predicting none, and the gaps weren't scored.", "properties": {"barrier for holes": {"bar": "missed, with values 0.38 eV off on average against a bar of 0.34, though its error in a change is 0.17 where predicting no change has 0.49", "least_change_taken_as_resolved": "0.65 eV"}}, "failed": {"barrier for electrons": "an error in a change of 0.34 eV, against a bar of 0.17 and 0.33 for predicting no change"}}, "limits": "The atoms are at rest and the interfaces abrupt. Each layer is taken as coherent and uniform, whether or not it could be grown so. This method's gaps are mostly too small, by up to about 0.3 eV in cubic III–V compounds, 0.5 in cubic II–VI ones and 0.9 in ZnO, so it can close a narrow gap that is really open. Real interfaces between families mix and dope each other, which is left out. Against the centre of the top levels in cells of 256 atoms, in r²SCAN without spin–orbit coupling, an alloy's valence edge was mostly within 0.04 eV, but up to 0.12 too low in alloys of very unlike anions, whose highest, partly localised level lay up to 0.18 above it. The small cell also mixes the valleys, so the conduction edge can lie 0.3 eV above the cell's lowest level, and is then uncertain by about 0.1.", "definition": "A barrier is the step in energy that a carrier meets in passing from the first layer into the second, as the mean of the superlattice's two interfaces. For electrons it is the second layer's conduction edge less the first's, and for holes the first layer's valence edge less the second's.", "barriers_eV": {"HSE06": {"electrons": 0.302, "holes": -1.06}, "HSE06 with spin–orbit coupling": {"electrons": 0.302, "holes": -1.133}}, "alignment_as_calculated": "of type II, with electrons in the first layer and holes in the second, whose edges lie 0.29 eV apart (within the method's error of touching), though its smaller barrier is near enough to zero for the method's error to change the type", "first_layer": {"material": "Hg0.4375Mg0.5625S0.4375Te0.5625", "cell": "one special quasirandom structure of 32 atoms", "unstrained_a_by_Vegards_law_A": 6.171, "mean_strain_in_plane_percent": -1.0, "strain_along_growth_axis_percent": 0.45, "mean_tensile_stress_in_plane_GPa": -0.7, "mean_bond_lengths_A": {"Hg–S": 2.612, "Hg–Te": 2.795, "Mg–S": 2.468, "Mg–Te": 2.764}, "band_gap_eV": {"HSE06": 1.573, "HSE06 with spin–orbit coupling": 1.424}, "HSE06_valleys_above_conduction_edge_eV": {"Γ": [0.0], "L": [1.19, 1.06, 1.14, 1.17], "X": [1.64, 1.66, 1.6], "Δ": [1.75, 1.76, 1.65]}, "splitting_of_top_two_valence_bands_from_its_parents_under_this_strain_eV": 0.063, "small_cells_own_highest_level_above_the_valence_edge_eV": 0.047, "structure_before_relaxing": {"cell_A": [[8.639, 0.0, 0.0], [0.0, 12.218, 0.0], [0.0, 0.0, 8.78]], "symbols": ["Mg", "S", "Mg", "S", "Mg", "S", "Mg", "Te", "Hg", "S", "Hg", "S", "Mg", "Te", "Mg", "S", "Hg", "Te", "Hg", "Te", "Mg", "Te", "Mg", "Te", "Hg", "Te", "Hg", "S", "Mg", "Te", "Hg", "Te"], "positions_A": [[0.0, 0.0, 1.098], [0.0, 1.527, 3.293], [2.16, 3.054, 3.293], [2.16, 4.582, 1.098], [0.0, 0.0, 5.488], [0.0, 1.527, 7.683], [2.16, 3.054, 7.683], [2.16, 4.582, 5.488], [0.0, 6.109, 1.098], [0.0, 7.636, 3.293], [2.16, 9.164, 3.293], [2.16, 10.691, 1.098], [0.0, 6.109, 5.488], [0.0, 7.636, 7.683], [2.16, 9.164, 7.683], [2.16, 10.691, 5.488], [4.32, 0.0, 1.098], [4.32, 1.527, 3.293], [6.48, 3.054, 3.293], [6.48, 4.582, 1.098], [4.32, 0.0, 5.488], [4.32, 1.527, 7.683], [6.48, 3.054, 7.683], [6.48, 4.582, 5.488], [4.32, 6.109, 1.098], [4.32, 7.636, 3.293], [6.48, 9.164, 3.293], [6.48, 10.691, 1.098], [4.32, 6.109, 5.488], [4.32, 7.636, 7.683], [6.48, 9.164, 7.683], [6.48, 10.691, 5.488]]}, "structure_after_relaxing": {"cell_A": [[8.639, 0.0, 0.0], [0.0, 12.218, 0.0], [0.0, 0.0, 8.767]], "symbols": ["Mg", "S", "Mg", "S", "Mg", "S", "Mg", "Te", "Hg", "S", "Hg", "S", "Mg", "Te", "Mg", "S", "Hg", "Te", "Hg", "Te", "Mg", "Te", "Mg", "Te", "Hg", "Te", "Hg", "S", "Mg", "Te", "Hg", "Te"], "positions_A": [[0.006, 0.03, 1.143], [0.106, 1.358, 3.263], [1.898, 3.022, 3.068], [2.0, 4.412, 1.082], [0.236, 0.203, 5.481], [0.11, 1.37, 7.735], [1.948, 3.026, 7.837], [2.087, 4.469, 5.434], [0.009, 6.176, 1.197], [0.057, 7.717, 3.249], [2.102, 9.322, 3.225], [2.025, 10.817, 1.113], [0.063, 6.331, 5.235], [0.197, 7.692, 7.647], [2.123, 9.643, 7.745], [2.032, 10.748, 5.531], [4.394, -0.169, 1.082], [4.169, 1.445, 3.315], [6.585, 2.825, 3.428], [6.506, 4.412, 1.102], [4.083, -0.207, 5.477], [4.271, 1.504, 7.62], [6.742, 2.747, 7.667], [6.601, 4.581, 5.597], [4.113, 5.893, 1.023], [4.326, 7.66, 3.24], [6.623, 9.29, 3.175], [6.64, 10.793, 1.09], [4.303, 6.084, 5.51], [4.189, 7.77, 7.694], [6.554, 9.225, 7.784], [6.573, 10.864, 5.476]]}}, "second_layer": {"material": "GaSb", "cell": "four atoms", "unstrained_a_by_Vegards_law_A": 6.109, "mean_strain_in_plane_percent": 0.0, "strain_along_growth_axis_percent": 0.0, "mean_tensile_stress_in_plane_GPa": -0.1, "mean_bond_lengths_A": {"Ga–Sb": 2.645}, "band_gap_eV": {"HSE06": 0.815, "HSE06 with spin–orbit coupling": 0.593}, "HSE06_valleys_above_conduction_edge_eV": {"Γ": [-0.0], "L": [0.19, 0.19, 0.19, 0.19], "Δ": [0.55, 0.55, 0.55], "X": [0.6, 0.6, 0.6]}, "r2SCAN_splitting_of_top_two_valence_bands_eV": 0.0, "structure_before_relaxing": {"cell_A": [[4.32, 0.0, 0.0], [0.0, 6.109, 0.0], [0.0, 0.0, 4.32]], "symbols": ["Ga", "Sb", "Ga", "Sb"], "positions_A": [[0.0, 0.0, 1.08], [0.0, 1.527, 3.24], [2.16, 3.054, 3.24], [2.16, 4.582, 1.08]]}, "structure_after_relaxing": {"cell_A": [[4.32, 0.0, 0.0], [0.0, 6.109, 0.0], [0.0, 0.0, 4.32]], "symbols": ["Ga", "Sb", "Ga", "Sb"], "positions_A": [[0.0, 0.0, 1.08], [0.0, 1.527, 3.24], [2.16, 3.054, 3.24], [2.16, 4.582, 1.08]]}}, "superlattice_before_relaxing": {"cell_A": [[8.639, 0.0, 0.0], [0.0, 12.218, 0.0], [0.0, 0.0, 34.812]], "symbols": ["Mg", "S", "Mg", "S", "Mg", "S", "Mg", "Te", "Hg", "S", "Hg", "S", "Mg", "Te", "Mg", "S", "Hg", "Te", "Hg", "Te", "Mg", "Te", "Mg", "Te", "Hg", "Te", "Hg", "S", "Mg", "Te", "Hg", "Te", "Mg", "S", "Mg", "S", "Mg", "S", "Mg", "Te", "Hg", "S", "Hg", "S", "Mg", "Te", "Mg", "S", "Hg", "Te", "Hg", "Te", "Mg", "Te", "Mg", "Te", "Hg", "Te", "Hg", "S", "Mg", "Te", "Hg", "Te", "Ga", "Sb", "Ga", "Sb", "Ga", "Sb", "Ga", "Sb", "Ga", "Sb", "Ga", "Sb", "Ga", "Sb", "Ga", "Sb", "Ga", "Sb", "Ga", "Sb", "Ga", "Sb", "Ga", "Sb", "Ga", "Sb", "Ga", "Sb", "Ga", "Sb", "Ga", "Sb", "Ga", "Sb", "Ga", "Sb", "Ga", "Sb", "Ga", "Sb", "Ga", "Sb", "Ga", "Sb", "Ga", "Sb", "Ga", "Sb", "Ga", "Sb", "Ga", "Sb", "Ga", "Sb", "Ga", "Sb", "Ga", "Sb", "Ga", "Sb", "Ga", "Sb", "Ga", "Sb"], "positions_A": [[0.006, 0.03, 1.143], [0.106, 1.358, 3.263], [1.898, 3.022, 3.068], [2.0, 4.412, 1.082], [0.236, 0.203, 5.481], [0.11, 1.37, 7.735], [1.948, 3.026, 7.837], [2.087, 4.469, 5.434], [0.009, 6.176, 1.197], [0.057, 7.717, 3.249], [2.102, 9.322, 3.225], [2.025, 10.817, 1.113], [0.063, 6.331, 5.235], [0.197, 7.692, 7.647], [2.123, 9.643, 7.745], [2.032, 10.748, 5.531], [4.394, 12.049, 1.082], [4.169, 1.445, 3.315], [6.585, 2.825, 3.428], [6.506, 4.412, 1.102], [4.083, 12.011, 5.477], [4.271, 1.504, 7.62], [6.742, 2.747, 7.667], [6.601, 4.581, 5.597], [4.113, 5.893, 1.023], [4.326, 7.66, 3.24], [6.623, 9.29, 3.175], [6.64, 10.793, 1.09], [4.303, 6.084, 5.51], [4.189, 7.77, 7.694], [6.554, 9.225, 7.784], [6.573, 10.864, 5.476], [0.006, 0.03, 9.91], [0.106, 1.358, 12.029], [1.898, 3.022, 11.834], [2.0, 4.412, 9.848], [0.236, 0.203, 14.248], [0.11, 1.37, 16.501], [1.948, 3.026, 16.604], [2.087, 4.469, 14.201], [0.009, 6.176, 9.964], [0.057, 7.717, 12.016], [2.102, 9.322, 11.991], [2.025, 10.817, 9.879], [0.063, 6.331, 14.002], [0.197, 7.692, 16.414], [2.123, 9.643, 16.511], [2.032, 10.748, 14.297], [4.394, 12.049, 9.848], [4.169, 1.445, 12.081], [6.585, 2.825, 12.195], [6.506, 4.412, 9.869], [4.083, 12.011, 14.244], [4.271, 1.504, 16.386], [6.742, 2.747, 16.433], [6.601, 4.581, 14.364], [4.113, 5.893, 9.79], [4.326, 7.66, 12.007], [6.623, 9.29, 11.942], [6.64, 10.793, 9.857], [4.303, 6.084, 14.276], [4.189, 7.77, 16.461], [6.554, 9.225, 16.551], [6.573, 10.864, 14.243], [0.0, -0.0, 18.613], [0.0, 1.527, 20.773], [2.16, 3.054, 20.773], [2.16, 4.582, 18.613], [0.0, -0.0, 22.933], [0.0, 1.527, 25.093], [2.16, 3.054, 25.093], [2.16, 4.582, 22.933], [0.0, -0.0, 27.253], [0.0, 1.527, 29.412], [2.16, 3.054, 29.412], [2.16, 4.582, 27.253], [0.0, -0.0, 31.572], [0.0, 1.527, 33.732], [2.16, 3.054, 33.732], [2.16, 4.582, 31.572], [0.0, 6.109, 18.613], [0.0, 7.636, 20.773], [2.16, 9.164, 20.773], [2.16, 10.691, 18.613], [0.0, 6.109, 22.933], [0.0, 7.636, 25.093], [2.16, 9.164, 25.093], [2.16, 10.691, 22.933], [0.0, 6.109, 27.253], [0.0, 7.636, 29.412], [2.16, 9.164, 29.412], [2.16, 10.691, 27.253], [0.0, 6.109, 31.572], [0.0, 7.636, 33.732], [2.16, 9.164, 33.732], [2.16, 10.691, 31.572], [4.32, -0.0, 18.613], [4.32, 1.527, 20.773], [6.48, 3.054, 20.773], [6.48, 4.582, 18.613], [4.32, -0.0, 22.933], [4.32, 1.527, 25.093], [6.48, 3.054, 25.093], [6.48, 4.582, 22.933], [4.32, -0.0, 27.253], [4.32, 1.527, 29.412], [6.48, 3.054, 29.412], [6.48, 4.582, 27.253], [4.32, -0.0, 31.572], [4.32, 1.527, 33.732], [6.48, 3.054, 33.732], [6.48, 4.582, 31.572], [4.32, 6.109, 18.613], [4.32, 7.636, 20.773], [6.48, 9.164, 20.773], [6.48, 10.691, 18.613], [4.32, 6.109, 22.933], [4.32, 7.636, 25.093], [6.48, 9.164, 25.093], [6.48, 10.691, 22.933], [4.32, 6.109, 27.253], [4.32, 7.636, 29.412], [6.48, 9.164, 29.412], [6.48, 10.691, 27.253], [4.32, 6.109, 31.572], [4.32, 7.636, 33.732], [6.48, 9.164, 33.732], [6.48, 10.691, 31.572]]}, "superlattice_after_relaxing": {"cell_A": [[8.639, 0.0, 0.0], [0.0, 12.218, 0.0], [0.0, 0.0, 34.812]], "symbols": ["Mg", "S", "Mg", "S", "Mg", "S", "Mg", "Te", "Hg", "S", "Hg", "S", "Mg", "Te", "Mg", "S", "Hg", "Te", "Hg", "Te", "Mg", "Te", "Mg", "Te", "Hg", "Te", "Hg", "S", "Mg", "Te", "Hg", "Te", "Mg", "S", "Mg", "S", "Mg", "S", "Mg", "Te", "Hg", "S", "Hg", "S", "Mg", "Te", "Mg", "S", "Hg", "Te", "Hg", "Te", "Mg", "Te", "Mg", "Te", "Hg", "Te", "Hg", "S", "Mg", "Te", "Hg", "Te", "Ga", "Sb", "Ga", "Sb", "Ga", "Sb", "Ga", "Sb", "Ga", "Sb", "Ga", "Sb", "Ga", "Sb", "Ga", "Sb", "Ga", "Sb", "Ga", "Sb", "Ga", "Sb", "Ga", "Sb", "Ga", "Sb", "Ga", "Sb", "Ga", "Sb", "Ga", "Sb", "Ga", "Sb", "Ga", "Sb", "Ga", "Sb", "Ga", "Sb", "Ga", "Sb", "Ga", "Sb", "Ga", "Sb", "Ga", "Sb", "Ga", "Sb", "Ga", "Sb", "Ga", "Sb", "Ga", "Sb", "Ga", "Sb", "Ga", "Sb", "Ga", "Sb", "Ga", "Sb"], "positions_A": [[0.005, -0.272, 1.261], [0.136, 1.157, 3.284], [1.927, 2.818, 2.975], [2.074, 4.345, 1.049], [0.263, 0.051, 5.505], [0.088, 1.216, 7.72], [1.915, 2.866, 7.795], [2.071, 4.252, 5.364], [0.051, 6.186, 1.002], [0.068, 7.55, 3.259], [2.111, 9.135, 3.241], [2.088, 10.598, 1.05], [0.067, 6.129, 5.209], [0.183, 7.491, 7.619], [2.115, 9.426, 7.691], [2.034, 10.588, 5.527], [4.396, 12.115, 0.776], [4.162, 1.197, 3.25], [6.567, 2.576, 3.334], [6.495, 4.396, 1.158], [4.083, 11.835, 5.463], [4.25, 1.348, 7.593], [6.722, 2.588, 7.599], [6.597, 4.376, 5.503], [4.133, 5.98, 0.862], [4.309, 7.472, 3.308], [6.603, 9.05, 3.193], [6.581, 10.561, 1.024], [4.281, 5.85, 5.535], [4.188, 7.571, 7.685], [6.547, 9.047, 7.69], [6.587, 10.727, 5.425], [0.014, -0.168, 9.848], [0.113, 1.154, 11.966], [1.895, 2.812, 11.749], [2.003, 4.237, 9.8], [0.214, 0.033, 14.194], [0.055, 1.305, 16.446], [1.95, 2.88, 16.458], [2.048, 4.301, 14.077], [0.005, 5.995, 9.959], [0.054, 7.547, 12.0], [2.105, 9.149, 11.874], [2.037, 10.645, 9.794], [0.023, 6.162, 13.985], [0.035, 7.494, 16.431], [2.104, 9.28, 16.214], [2.04, 10.605, 14.176], [4.412, 11.906, 9.829], [4.159, 1.249, 12.098], [6.589, 2.607, 12.105], [6.504, 4.231, 9.813], [4.109, 11.841, 14.295], [4.305, 1.392, 16.458], [6.721, 2.782, 16.516], [6.597, 4.37, 14.269], [4.12, 5.729, 9.818], [4.322, 7.483, 12.032], [6.615, 9.123, 11.866], [6.641, 10.613, 9.782], [4.295, 5.838, 14.261], [4.259, 7.541, 16.433], [6.503, 9.274, 16.644], [6.58, 10.678, 14.175], [0.066, 0.157, 18.62], [0.007, 1.73, 20.772], [2.162, 3.254, 20.86], [2.149, 4.629, 18.633], [0.003, 0.157, 22.918], [0.007, 1.693, 25.094], [2.163, 3.23, 25.159], [2.165, 4.775, 23.012], [0.004, 0.192, 27.279], [0.001, 1.719, 29.449], [2.164, 3.243, 29.507], [2.16, 4.754, 27.326], [0.01, 0.2, 31.608], [0.015, 1.533, 33.868], [2.075, 3.169, 33.838], [2.164, 4.762, 31.696], [0.01, 6.136, 18.748], [0.007, 7.802, 20.796], [2.152, 9.341, 20.782], [2.156, 10.789, 18.576], [0.0, 6.288, 22.965], [0.005, 7.819, 25.123], [2.161, 9.349, 25.145], [2.164, 10.85, 22.962], [0.004, 6.283, 27.266], [0.002, 7.813, 29.421], [2.168, 9.327, 29.479], [2.16, 10.872, 27.316], [0.012, 6.29, 31.568], [0.033, 7.849, 33.696], [2.145, 9.397, 33.849], [2.159, 10.881, 31.633], [4.264, 0.101, 18.785], [4.319, 1.733, 20.846], [6.485, 3.26, 20.827], [6.492, 4.643, 18.604], [4.321, 0.162, 22.961], [4.321, 1.699, 25.111], [6.485, 3.22, 25.136], [6.479, 4.765, 22.993], [4.321, 0.177, 27.259], [4.328, 1.725, 29.391], [6.486, 3.256, 29.468], [6.486, 4.756, 27.291], [4.315, 0.174, 31.504], [4.302, 1.722, 33.609], [6.56, 3.089, 33.686], [6.483, 4.777, 31.644], [4.309, 6.133, 18.701], [4.322, 7.807, 20.763], [6.496, 9.327, 20.857], [6.495, 10.932, 18.768], [4.324, 6.305, 22.95], [4.323, 7.823, 25.12], [6.487, 9.343, 25.181], [6.48, 10.853, 23.013], [4.322, 6.276, 27.261], [4.329, 7.803, 29.419], [6.483, 9.341, 29.501], [6.485, 10.876, 27.336], [4.315, 6.318, 31.597], [4.3, 7.87, 33.738], [6.509, 9.338, 33.848], [6.484, 10.88, 31.664]]}, "run_times": ["r²SCAN+rVV10 relaxation of a strained layer in VASP, 2 runs (4 to 32 atoms): 118 to 5,102 s each on 16 vCPUs (AMD EPYC).", "r²SCAN and HSE06 levels of a strained layer in VASP, 2 runs (4 to 32 atoms): 167 to 1,833 s each on 16 vCPUs (Intel Xeon).", "r²SCAN levels of a strained layer, without and with spin–orbit coupling, in VASP, 2 runs (4 to 32 atoms): 142 to 962 s each on 16 vCPUs (AMD EPYC, Intel Xeon).", "r²SCAN relaxation of the superlattice in VASP, 2 runs (128 atoms): 3,821 to 4,783 s each on 60 vCPUs (AMD EPYC)."]}